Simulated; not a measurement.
{"formula": "Mg2Ni4C", "space_group": "I4_1/amd", "property": "plasma frequency and Fermi velocity", "method": {"name": "r²SCAN", "program": "The DFT code and BoltzTraP2 26.3.1", "known_error": "In our tests on 28 metals, its plasma frequencies missed the measured ones by 13% in the median and were mostly too high, most of all in the magnets Fe and FeSn, at 1.7 and 2.6 times the measured."}, "notes": ["BoltzTraP2 interpolated the bands from 302 irreducible k-points. The sums over the Fermi surface are at 300 K, without spin–orbit coupling. The plasma frequency is Drude's, unscreened. All electrons are taken to have one mean free path λ, which isn't calculated. Correlations that make electrons heavier are left out."], "values": {"plasma_frequency_eV": 3.05, "rms_fermi_velocity_1e5_m_per_s": 2.76, "resistivity_times_mean_free_path_1e-16_ohm_m2": 16.4, "lowest_plasma_frequency_eV": 1.54, "highest_plasma_frequency_eV": 3.58, "resistivity_times_mean_free_path_along_best_axis_1e-16_ohm_m2": 12.4, "resistivity_times_mean_free_path_along_worst_axis_1e-16_ohm_m2": 47.4}, "structure": {"origin_choice": 2, "cell": {"a": 3.8, "c": 22.467}, "sites": [["Mg", "8e", 0, 0.25, 0.2952], ["Ni", "8e", 0, 0.25, 0.1229], ["Ni", "8e", 0, 0.25, 0.7919], ["C", "4a", 0, 0.75, 0.125]], "relaxed_in": "r²SCAN", "starting_structure": "a calculated one, made by putting other elements into a structure from the Materials Project or the Crystallography Open Database and relaxing it with the learned potential PET-OMat"}, "ground_state": {"method": "r²SCAN", "program": "dft", "energy_above_hull_meV_per_atom": 40, "magnetic_order": "none"}, "notes_on_the_results": {"notes": ["The plasma frequency is 3.58 eV in the ab plane and 1.54 along c, with a root mean square of 3.05. On their own k-mesh, these sums have 0.54 states per eV and atom at the Fermi level.", "The resistivity times λ is 12.4 × 10⁻¹⁶ Ω m² in the ab plane and 47.4 along c, with a harmonic mean of 16.4."]}, "run_times": {"this_property": ["r²SCAN single point with band energies (14 atoms, 288 k-points, bands at 65 k-points): 31 s on 4 vCPUs (AMD EPYC).", "r²SCAN single point with band energies, 4 runs (14 atoms, 288 k-points): from 11 s (bands at 119 k-points) to 25 s (bands at 320 k-points) on 16 vCPUs, summing to 73 s.", "BoltzTraP2, band interpolation and Boltzmann transport, 3 runs (14 atoms, 7 bands): from 4 s (119 irreducible k-points) to 5 s (302 irreducible k-points) on 4 vCPUs (AMD EPYC), summing to 14 s.", "Together these used 22 vCPU-minutes."]}}